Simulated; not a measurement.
{"formula": "La4Al3Si", "space_group": "Pmm2", "property": "magnetic moments under pressure", "method": {"name": "r²SCAN, from cells of slightly less and more volume with the shape and atoms relaxed, at 0 K", "program": "dft", "known_error": "In our tests of r²SCAN on three strongly magnetic metals, the net moment's fall with pressure was within 12% of the measured one in two of them, but three times too small in YFe₂, and in 29 crystals whose d ln m/d ln V was 1 or more, another meta-GGA found no magnetic order in half, and typically differed by a factor of two in the rest."}, "notes": ["The remaining notes are on the crystal's structure and ground state.", "r²SCAN can give a metal moments that are too large, or that the real one lacks, and can choose the wrong order."], "structure": {"cell": {"a": 4.249, "b": 4.643, "c": 11.692}, "sites": [["La", "1a", 0, 0, 0], ["La", "1b", 0, 0.5, 0.4991], ["La", "1c", 0.5, 0, 0.278], ["La", "1d", 0.5, 0.5, 0.7889], ["Al", "1a", 0, 0, 0.709], ["Al", "1b", 0, 0.5, 0.2012], ["Al", "1c", 0.5, 0, 0.5755], ["Si", "1d", 0.5, 0.5, 0.0737]], "relaxed_in": "r²SCAN", "starting_structure": "a calculated one from the Alexandria database"}, "values": {"log_moment_slope_with_log_volume": 0.73, "hydrostatic_bulk_modulus_GPa": 50.0}, "ground_state": {"method": "r²SCAN", "program": "dft", "energy_above_hull_meV_per_atom": 33, "magnetic_order": "antiferromagnetic"}, "notes_on_the_results": {"notes": ["With 2% less and more volume (steps of 0.02 in ln V), and the shape and atoms relaxed, in the same magnetic order, the pressure changes by +1.03 and −0.97 GPa, which is a bulk modulus of 50.0 GPa. Each 1% of volume changes a by 0.33%, b by 0.34% and c by 0.33%.", "The integral of the spin density's size, which is 0.24 μB per atom, changes by −1.68% when squeezed and by +1.22% when stretched, so d ln m/d ln V is 0.73."]}, "run_times": {"this_property": ["r²SCAN relaxation in a fixed cell, 8 runs (16 atoms, 216 k-points, spin-polarised): from 80 s (2 steps) to 2.2 min (4 steps) on 16 vCPUs (AMD EPYC), summing to 14 min."]}}